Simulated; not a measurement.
{"formula": "BaGe2", "space_group": "P-3m1", "property": "Bader charges", "method": {"name": "r²SCAN, with Bader's analysis of the density", "program": "our DFT code", "known_error": "In our tests on over 100 crystals, our DFT code's and VASP's mean charges of an element differed by 0.01 e in the median, and by about 0.3 e at most, in perchlorates, where our DFT code's match a calculation with all the electrons."}, "notes": ["A Bader charge is not an oxidation state: in a salt it's usually smaller, and in an alloy it also counts how the atoms share the space.", "Our own script averages the atoms' charges, and gives any maximum of the density on a bond between two like atoms of a non-metal or metalloid to those atoms.", "Electrons between the atoms, as in an electride, count as an atom's unless the density has a maximum there."], "caution": "The crystal's structure or ground state is in some doubt; see the notes after the results.", "values": {"mean_charges_e": {"Ba": 1.21, "Ge": -0.6}, "mean_basin_volumes_Å3": {"Ba": 28.2, "Ge": 27.8}}, "structure": {"cell": {"a": 4.245, "c": 5.369}, "sites": [["Ba", "1a", 0, 0, 0], ["Ge", "2d", "1/3", "2/3", 0.4136]], "relaxed_in": "r²SCAN", "starting_structure": "a calculated one from the Alexandria database"}, "ground_state": {"method": "r²SCAN", "program": "our DFT code", "energy_above_hull_meV_per_atom": 26, "magnetic_order": "none"}, "notes_on_the_results": {"notes": ["The remaining notes are on the crystal's structure and ground state.", "The crystal lies 26 meV per atom above another structure of this formula, one from the Materials Project in space group Pnma."]}, "run_times": {"this_property": ["Our DFT code, r²SCAN single point with Bader charges (3 atoms, 3,159 k-points): 19 s on 4 vCPUs (Intel Xeon)."]}}